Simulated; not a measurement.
{"formula": "TiGe2", "space_group": "Fddd", "property": "dilute substitutional solute", "of": {"solute": "Pt"}, "method": {"name": "r²SCAN supercell, relaxed in a fixed cell and corrected for its strain", "program": "dft", "known_error": "In pure non-magnetic metals, plain r²SCAN missed 22 measured heats of solution by 0.13 eV on average and up to 0.5, 32 changes of volume by 0.6 Å³ and up to 3.8, with transition metals' the worst, and 18 bindings with a vacancy by 0.07 eV and up to 0.2, and all three heats at saturation were 0.3 to 0.7 eV too high; no compound was checked."}, "notes": ["One atom of Pt took the place of one of Ge or Ti in a supercell of 48 atoms that repeats every 10.0 Å, and the atoms were relaxed in the fixed cell. Each of two unlike sites was calculated.", "No site between the atoms was calculated. Each relaxation kept its starting symmetry, so a lower form with less would have been missed. Zero-point motion and the entropy of vibrations are left out.", "The remaining notes are on the crystal's structure and ground state.", "A real form can lie above another if it is made at high pressure or temperature. DFT can also misrank two forms, as r²SCAN puts rutile above anatase, and hcp Co above bcc."], "caution": "The crystal's structure or ground state is in some doubt; see the notes after the results.", "structure": {"origin_choice": 2, "cell": {"a": 5.031, "b": 8.618, "c": 8.755}, "sites": [["Ti", "8a", 0.125, 0.125, 0.125], ["Ge", "16f", 0.125, 0.4572, 0.125]], "relaxed_in": "r²SCAN", "starting_structure": "a calculated one from the Materials Project"}, "values": {"replaces": "Ge", "heat_of_solution_from_its_element_eV": 0.05, "chemical_potential_of_the_replaced_atom_for_that_heat_from_its_element_eV": 0.0, "heat_of_solution_at_saturation_eV": 1.65, "change_of_volume_Å3_per_solute_atom": 3.5}, "ground_state": {"method": "r²SCAN", "program": "dft", "energy_above_hull_meV_per_atom": 48, "magnetic_order": "none"}, "notes_on_the_results": {"notes": ["Its heat of solution on Ge is 0.05 eV, counted from fcc Pt (space group Fm-3m). That is for the growth of the host that favours the solute most, with a chemical potential, counted from the element at 0 K, of 0.00 eV for Ge, in equilibrium with solid Ti₅Ge₄ from the Materials Project. It would be 0.52 eV on Ti, in the growth that favours each. At saturation the heat on Ge is 1.65 eV, with chemical potentials, counted from the elements at 0 K, of −1.60 eV for Pt and 0.00 eV for Ge, in equilibrium with solid TiPtGe from the Materials Project. The higher that is, the less dissolves. The host lies 48 meV per atom above its competing phases, which set the chemical potentials. Its own atoms' are on average that much higher, and one element's may be several times that, which would shift the heats.", "Relaxing moves the nearest atoms: 5 Ti by between 0.04 Å inwards and 0.06 Å outwards; 5 Ge by 0.03 to 0.16 Å inwards. By the cell's stress and the host's bulk modulus, each atom of Pt would swell the crystal by 3.5 Å³, or 22% of a mean atom's volume. The Pt has next to no moment.", "The remaining notes are on the crystal's structure and ground state.", "Another structure of this formula, one built by analogy with a form of HfGe₂, in space group Cmcm, lies 10 meV per atom below the crystal."]}, "run_times": {"this_property": ["Choice of a supercell: 3 s on 16 vCPUs (AMD EPYC).", "r²SCAN single point, 3 runs (6 atoms, 12×12×12 k-mesh): 22 to 30 s each on 4 vCPUs (AMD EPYC), summing to 79 s.", "r²SCAN single point, 4 runs (48 atoms): from 50 s (3×3×3 k-mesh, spin-polarised) to 3.2 min (6×6×6 k-mesh) on 16 vCPUs, summing to 8.6 min.", "r²SCAN relaxation in a fixed cell, 4 runs (48 atoms, 3×3×3 k-mesh): from 39 s to 68 s (both of those: 5 steps) on 16 vCPUs (AMD EPYC), summing to 3.3 min.", "Together these used 3.3 vCPU-hours.", "Its runs, timed or not, include those on the perfect crystal, but not any shared ones behind its elements' energies and its competing phases."]}}